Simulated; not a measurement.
{"formula": "K3TmSc2O6", "space_group": "C2/m", "property": "band gap", "method": {"name": "HSE06, without phonons or spin–orbit coupling", "program": "our DFT code", "known_error": "In our tests on crystals other than halides to which it gave 4 to 6 eV, HSE06 missed 14 measured band gaps by 0.4 eV on average, nearly always too narrow, and 28 edges of absorption by as much, either way."}, "notes": ["Real 4f levels can lie within the gap, and absorb light below it.", "Coordinates of k are in the reciprocal axes of the conventional cell.", "The remaining notes are on the crystal's structure and ground state.", "Tm is calculated as trivalent, with its 4f electrons held in the core, so their moment and levels are left out. Its PAW file is pslibrary's, regenerated with an added f projector that was set by agreement with VASP.", "Tm's empty 4f level may really lie below the conduction band, and narrow the gap."], "structure": {"cell": {"a": 5.667, "b": 9.815, "c": 6.414, "beta": 107.12}, "sites": [["K", "2a", 0, 0, 0], ["K", "4g", 0, 0.3324, 0], ["Tm", "2d", 0, 0.5, 0.5], ["Sc", "4h", 0, 0.1666, 0.5], ["O", "4i", 0.2162, 0, 0.6798], ["O", "8j", 0.2317, 0.3282, 0.6797]], "relaxed_in": "r²SCAN", "starting_structure": "a calculated one from the Alexandria database"}, "values": {"band_gap_eV": 5.44, "gap_type": "indirect", "valence_top_at": "Γ", "conduction_bottom_at": "zone-boundary point k = (0, 1, 0)", "least_direct_gap_eV": 5.62, "least_direct_gap_at": "zone-boundary point k = (0.5, 0.5, −0.5)"}, "ground_state": {"method": "r²SCAN", "program": "our DFT code", "energy_above_hull_meV_per_atom": 7, "band_gap_eV": 4.3, "magnetic_order_without_4f_moments": "none"}, "run_times": {"this_property": ["Our DFT code, HSE06 single point with band energies (12 atoms, 30 k-points, bands at 6 k-points): 57 s on 16 vCPUs (Intel Xeon)."]}}